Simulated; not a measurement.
{"formula": "CsAgBiBr5", "space_group": "C2/c", "property": "relaxed structure and formation energy", "method": {"name": "r²SCAN+rVV10", "program": "dft"}, "notes": ["A learned potential took the relaxation's first steps, and DFT finished it. No distortion of lower symmetry was looked for, except any that an order of spins or orbitals brings, so the crystal may be unstable against one.", "The values with spin–orbit coupling rest on a further run, with no atom moved. All the others leave it out. In our tests on four compounds of Pb, formation energies lay 0.12 eV per atom below measured enthalpies on average without the coupling, and 0.03 below with it.", "The hull is built from a list of measured and predicted phases of these elements, in the same method. Most of those were relaxed by a learned potential and then loosely by DFT, which in a few left the potential's cell as it was.", "In our tests the cohesive energies of 22 transition metals missed by 0.4 eV per atom on average, and a compound carries its elements' errors in proportion.", "Without spin–orbit coupling, which lowers free atoms of Tl, Pb, Bi and Po, the cohesive energy is too high.", "A label such as Br1 counts that element's sites, in the structure's order.", "The formation energy is relative to bcc Cs, fcc Ag, rhombohedral Bi and solid Br₂.", "Our list of phases has no other structure of this formula, so none was compared.", "r²SCAN+rVV10 puts Cu's and Ag's filled d levels too high, so such a compound's gap is typically 1 to 2 eV too narrow, and can close.", "With spin–orbit coupling a gap in r²SCAN+rVV10 is usually too narrow, so it needn't be nearer the real one than the gap without."], "values": {"formation_energy_eV_per_atom": -1.02, "energy_above_hull_meV_per_atom": 57, "cohesive_energy_eV_per_atom": 2.76, "band_gap_eV": 2.38, "gap_is_direct": false, "least_direct_gap_eV": 2.47, "density_g_per_cm3": 4.79, "volume_Å3_per_atom": 36.77, "magnetic_order": "none", "formation_energy_with_spin_orbit_eV_per_atom": -0.973, "band_gap_with_spin_orbit_eV": 1.72, "least_direct_gap_with_spin_orbit_eV": 1.8, "dimensions_of_bonding": 3, "is_polar": false, "nearest_neighbours_Å": {"Ag–Br": 2.67, "Bi–Br": 2.85, "Cs–Br": 3.52}, "neighbours": {"Cs": "9 Br at 3.52 to 4.06 Å", "Ag": "4 Br (2 at 2.67 and 2 at 2.72 Å) [AgBr₄ tetrahedron, angles 93 to 121°]", "Bi": "6 Br (2 at 2.85, 2 at 2.86 and 2 at 2.88 Å) [BiBr₆ octahedron, angles 82 to 98°]", "Br1": "2 Bi at 2.85 Å (135° apart) and 1 Cs at 3.57 Å", "Br2": "1 Ag at 2.67 Å, 1 Bi at 2.86 Å (Ag–Br–Bi 124°) and 2 Cs at 3.52 and 3.99 Å", "Br3": "1 Ag at 2.72 Å, 1 Bi at 2.88 Å (Ag–Br–Bi 130°) and 2 Cs at 3.60 and 4.06 Å"}, "lowest_mixture_of_other_formulas": [{"formula": "Cs3Bi2Br9", "space_group": "P6_3/mmc", "share_of_atoms": 0.583, "formation_energy_eV_per_atom": -1.427, "structure_is_by_analogy": true}, {"formula": "AgBr", "space_group": "Fm-3m", "share_of_atoms": 0.25, "formation_energy_eV_per_atom": -0.436, "structure_is_from": "the Materials Project"}, {"formula": "BiBr3", "space_group": "R-3", "share_of_atoms": 0.167, "formation_energy_eV_per_atom": -0.814, "structure_is_by_analogy": true}], "energy_above_that_mixture_meV_per_atom": 57}, "structure": {"cell": {"a": 9.159, "b": 12.842, "c": 10.533, "beta": 108.25}, "sites": [["Cs", "4e", 0, 0.3625, 0.25], ["Ag", "4e", 0, 0.6805, 0.25], ["Bi", "4a", 0, 0, 0], ["Br", "4e", 0, 0.0846, 0.25], ["Br", "8f", 0.1123, 0.2029, 0.5925], ["Br", "8f", 0.1918, 0.4256, 0.9597]], "relaxed_in": "r²SCAN+rVV10", "before_relaxation": {"source": "a calculated one from the Alexandria database", "space_group": "C2/c", "cell": {"a": 9.622, "b": 13.406, "c": 10.892, "beta": 111.46}, "sites": [["Cs", "4e", 0, 0.3488, 0.25], ["Ag", "4e", 0, 0.6912, 0.25], ["Bi", "4a", 0, 0, 0], ["Br", "4e", 0, 0.0743, 0.25], ["Br", "8f", 0.1014, 0.1997, 0.5908], ["Br", "8f", 0.1947, 0.4335, 0.9355]]}}, "notes_on_the_results": {"notes": ["Through its 4 Br, Ag shares corners with 4 Bi. Through its 6 Br, Bi shares corners with 4 Ag and 2 Bi (Bi–Br–Bi 135°). That count leaves out Cs.", "The Cs₃Bi₂Br₉ in the mixture lies 4 meV per atom below a measured form, which is in space group P-3m1 (COD 2106376).", "No moments survive from a start with parallel spins.", "The band gap is indirect, from the zone-boundary point k = (0, 1, 0) to Γ. The least direct gap lies at a point near k = (0, 0.16, 0). Here k is in the reciprocal axes of the conventional cell."], "on_the_method": {"known_error": "On compounds with a large volume per atom in our tests, it missed measured formation enthalpies by 0.06 eV per atom and volumes by 1.7% on average. Its competing phases and elements may have used any of our builds. Put on one zero, their energies agreed within 0.13 meV per atom in nine of ten, but about one magnetic run in fifty ended in another state."}}, "run_times": {"relaxation_and_ground_state": ["The learned potential PET-MAD, first guess at the structure, which DFT may not use (16 atoms): 11 s on 4 vCPUs (Intel Xeon).", "r²SCAN+rVV10 single point (16 atoms, 18 k-points, spin-polarised): 17 s on 16 vCPUs (Intel Xeon).", "r²SCAN+rVV10 single point (16 atoms, 12 k-points): 17 s on 4 vCPUs (Intel Xeon).", "r²SCAN+rVV10 relaxation, 2 runs (16 atoms): 15 s (63 k-points, 2 steps) and 17 s (18 k-points, 8 steps) on 16 vCPUs (Intel Xeon).", "r²SCAN+rVV10 single point with band energies, 3 runs (16 atoms, 18 k-points): from 12 s (bands at 30 k-points) to 19 s (bands at 53 k-points) on 16 vCPUs (Intel Xeon), summing to 46 s.", "r²SCAN+rVV10+SOC single point with band energies, 2 runs (16 atoms, 12 k-points): 27 s (bands at 12 k-points) and 36 s (with a search for the band edges over many further k-points) on 16 vCPUs (Intel Xeon).", "Together these used 44 vCPU-minutes."]}}